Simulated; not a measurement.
{"conductor": "Ir (fcc)", "boundary": "Σ5 (001) twist boundary", "disorientation_deg": 36.9, "guest": "N", "series": ["The resistance that guests add to the Σ5 (001) twist boundary of Ir (fcc)", "The resistance that N adds to conductors' grain boundaries"], "method": "Landauer transmission at zero bias between two semi-infinite perfect crystals, from plane-wave PAW DFT in our DFT code, in r²SCAN, PBEsol, LAK (the meta-GGA of Lebeda, Aschebrock and Kümmel) and PBEsol+SOC (with spin–orbit coupling), all on one structure. The junction's potential comes from a slab of 141 atoms, with about 15 Å or more of each crystal, k-points that span 38 Å or more, a Gaussian smearing of 0.1 eV and no search for lower electronic states. Each crystal's potential comes from a bulk run of its own. The plane waves fade out smoothly around 570 eV in r²SCAN, 480 eV in PBEsol, 570 eV in LAK and 480 eV in PBEsol+SOC. The conductance per area, G, is averaged over the electrons' energies at 300 K, with the atoms at rest, and is summed over 704 inequivalent k-points in r²SCAN, which the program refined. With G₁ and G₂ the perfect crystals' ballistic conductances, the specific resistance is 1/G − (1/G₁ + 1/G₂)/2, a formula that takes the arriving electrons' directions to be randomised. 1 fΩ m² is 10⁻¹⁵ Ω m². Those sizes and methods are of the cell with 2.71 guests per nm². The clean boundary has the same cutoffs, in its own repeat.", "structure_found_by": "The clean boundary is flat, ordered and at 0 K. 1,067 trials on interatomic potentials, ranked by the learned potential PET-MAD, proposed its forms. r²SCAN relaxed the best in a periodic bicrystal, whose boundaries are about 14 Å apart, and this is the lowest that ended soundly, or the simplest that ties with it. It was then set between two perfect crystals at r²SCAN's lattice, which were held at the offset of that bicrystal's grains, and r²SCAN relaxed the 23 Å between them again, in a slab with about 7 Å or more of each. At 1.35 guests per nm², a learned potential proposed the guest's sites, r²SCAN relaxed 8 of them, and the lowest sound one was taken. Each denser cell starts from that site in a smaller repeat, with no new search, so it needn't be the lowest form at its coverage, and whether it would form wasn't calculated. Every cell was relaxed as a bicrystal with guests at one of its two boundaries, whose grains could part and slide, and then between perfect crystals as the clean one was. The guests are an ordered array, and not a random one. The dilute guest had no moment over 0.1 μB, so no cell has spin.", "tests": "On 15 ordered grain boundaries in 11 conductors, 25 Å of each crystal in the slab changed the resistance by at most 0.5%. Relaxing a region about 10 Å thicker around each of those boundaries changed its resistance by at most 2%. As a second code, SIESTA with TBtrans repeated 200 of our smaller ordered boundaries in PBEsol, on the same structures and by the same formula. Of those, 95 had a guest, and 183 were drawn at random. It gave no result on 2 more. Our DFT code's whole resistance differed from SIESTA's by a median 1.3%, and by at most 20%. In seven null tests, in which the guest was the host's own atom in a shaken supercell, the resistance came within 1.5% of the clean boundary's, and our margin for a real change is twice that. Without the refined run, what the guests add in the main method moved by a median 0.2% of the clean boundary's resistance, and by at most 3%, in 51 cells of 19 cases. A null test at copper's coherent twin was then 3.6% off, so without that run the margin is 7% at a boundary that reflects under a tenth.", "lab_check": "We found no usable measurement of what a known amount of an impurity adds to a boundary's resistance. On elemental metals' clean boundaries this method missed its lab check, as in earlier studies, since real polycrystals resisted up to several times as much.", "the_dilute_site": {"about": "In r²SCAN, PBEsol and RPBE, on r²SCAN's structures, scaled to each method's lattice, at a fixed length and at 0 K. A negative energy favours the boundary over the guest's lowest site in the bulk. In 20 tests, twice the area moved such an energy by about 0.04 eV on average (3 to 6% of the mean size), and by 0.2 eV at most. The lab check above isn't of these energies.", "sort": "an added atom", "distance_from_the_boundary's_plane_A": 0.0, "segregation_energy_eV": {"r²SCAN": -1.57, "PBEsol": -1.7, "RPBE": -1.48}}, "by_coverage": [{"guests_per_nm2": 1.35, "guests'_spacing_along_their_rows_and_between_those_A": [8.6, 8.6], "doubts": ["Some of these results are doubtful; see the notes after them."], "results": {"r²SCAN": {"specific_resistance_fOhm_m2": 0.596, "conductance_per_fOhm_m2": 0.9182, "perfect_crystal's_ballistic_conductance_per_fOhm_m2": 2.03, "percent_of_channels_reflected": 54.7, "percent_that_must_reflect_for_want_of_a_channel_at_the_same_wavevector_of_this_cell": 3.0, "program's_estimate_of_the_k_sum's_error_in_the_conductance_percent": 0.7}, "PBEsol": {"specific_resistance_fOhm_m2": 0.588, "conductance_per_fOhm_m2": 0.9274, "perfect_crystal's_ballistic_conductance_per_fOhm_m2": 2.04, "percent_of_channels_reflected": 54.6, "percent_that_must_reflect_for_want_of_a_channel_at_the_same_wavevector_of_this_cell": 3.0, "program's_estimate_of_the_k_sum's_error_in_the_conductance_percent": 0.7}, "LAK": {"specific_resistance_fOhm_m2": 0.618, "conductance_per_fOhm_m2": 0.8927, "perfect_crystal's_ballistic_conductance_per_fOhm_m2": 1.99, "percent_of_channels_reflected": 55.2, "percent_that_must_reflect_for_want_of_a_channel_at_the_same_wavevector_of_this_cell": 3.0, "program's_estimate_of_the_k_sum's_error_in_the_conductance_percent": 0.7}, "PBEsol+SOC": {"specific_resistance_fOhm_m2": 0.604, "conductance_per_fOhm_m2": 0.8893, "perfect_crystal's_ballistic_conductance_per_fOhm_m2": 1.92, "percent_of_channels_reflected": 53.7, "percent_that_must_reflect_for_want_of_a_channel_at_the_same_wavevector_of_this_cell": 4.0, "program's_estimate_of_the_k_sum's_error_in_the_conductance_percent": 0.5}}, "clean_boundary's_specific_resistance_fOhm_m2": {"r²SCAN": 0.604, "PBEsol": 0.601, "LAK": 0.623, "PBEsol+SOC": 0.612}, "added_resistance_fOhm_m2": {"r²SCAN": -0.008, "PBEsol": -0.013, "LAK": -0.005, "PBEsol+SOC": -0.007}, "added_as_percent_of_the_clean": {"r²SCAN": -1, "PBEsol": -2, "LAK": -1, "PBEsol+SOC": -1}, "agreement": "The change is within our margin of 3% in every method.", "in_r²SCAN": {"guest's_neighbours_within_1.25_times_its_shortest_bonds_A": {"Ir": [1.93, 1.93, 1.93, 1.93]}, "widening_over_the_clean_boundary_A": 0.05, "grains'_slide_from_the_start_A": 0.01, "largest_change_in_a_distance_under_3.5_A_from_the_start_A": 0.01, "guest's_Bader_charge_e": -0.91}, "notes_on_the_results": {"doubts": ["In r²SCAN and PBEsol and LAK and PBEsol+SOC this cell or the clean one lacks the second, refined self-consistent run, so their difference is less sure."]}}, {"guests_per_nm2": 2.71, "guests'_spacing_along_their_rows_and_between_those_A": [6.1, 6.1], "doubts": ["Some of these results are doubtful; see the notes after them."], "results": {"r²SCAN": {"specific_resistance_fOhm_m2": 0.57, "conductance_per_fOhm_m2": 0.94, "perfect_crystal's_ballistic_conductance_per_fOhm_m2": 2.03, "percent_of_channels_reflected": 53.6, "percent_that_must_reflect_for_want_of_a_channel_at_the_same_wavevector_of_this_cell": 6.0, "program's_estimate_of_the_k_sum's_error_in_the_conductance_percent": 0.6}, "PBEsol": {"specific_resistance_fOhm_m2": 0.56, "conductance_per_fOhm_m2": 0.9517, "perfect_crystal's_ballistic_conductance_per_fOhm_m2": 2.04, "percent_of_channels_reflected": 53.3, "percent_that_must_reflect_for_want_of_a_channel_at_the_same_wavevector_of_this_cell": 6.0, "program's_estimate_of_the_k_sum's_error_in_the_conductance_percent": 0.6}, "LAK": {"specific_resistance_fOhm_m2": 0.593, "conductance_per_fOhm_m2": 0.9129, "perfect_crystal's_ballistic_conductance_per_fOhm_m2": 1.99, "percent_of_channels_reflected": 54.2, "percent_that_must_reflect_for_want_of_a_channel_at_the_same_wavevector_of_this_cell": 7.0, "program's_estimate_of_the_k_sum's_error_in_the_conductance_percent": 0.6}, "PBEsol+SOC": {"specific_resistance_fOhm_m2": 0.587, "conductance_per_fOhm_m2": 0.9035, "perfect_crystal's_ballistic_conductance_per_fOhm_m2": 1.92, "percent_of_channels_reflected": 53.0, "percent_that_must_reflect_for_want_of_a_channel_at_the_same_wavevector_of_this_cell": 6.0, "program's_estimate_of_the_k_sum's_error_in_the_conductance_percent": 0.6}}, "clean_boundary's_specific_resistance_fOhm_m2": {"r²SCAN": 0.604, "PBEsol": 0.601, "LAK": 0.623, "PBEsol+SOC": 0.612}, "added_resistance_fOhm_m2": {"r²SCAN": -0.034, "PBEsol": -0.041, "LAK": -0.03, "PBEsol+SOC": -0.025}, "added_as_percent_of_the_clean": {"r²SCAN": -6, "PBEsol": -7, "LAK": -5, "PBEsol+SOC": -4}, "agreement": "All 4 methods with a value have it lower the resistance, by 4% to 7%.", "in_r²SCAN": {"guest's_neighbours_within_1.25_times_its_shortest_bonds_A": {"Ir": [1.93, 1.93, 1.93, 1.93]}, "widening_over_the_clean_boundary_A": 0.11, "grains'_slide_from_the_start_A": 0.0, "largest_change_in_a_distance_under_3.5_A_from_the_start_A": 0.07, "guest's_Bader_charge_e": -0.9}, "notes_on_the_results": {"doubts": ["In r²SCAN and PBEsol and LAK and PBEsol+SOC this cell or the clean one lacks the second, refined self-consistent run, so their difference is less sure."]}}], "the_boundary": {"about": "In r²SCAN, for the clean boundary in the periodic bicrystal. A bond joins atoms within 3.28 Å. An atom is disturbed if its neighbours lie, as a root mean square, over a tenth of the shortest bond from their places in either grain.", "lattice_constants_A": [3.845, 3.845, 3.845], "energy_J_m2": 1.34, "excess_volume_A3_per_A2": 0.26, "repeat's_area_A2": 37.0, "the_boundary's_plane_is": "no mirror or glide plane", "disturbed_atoms_per_nm2": 27.1, "net_bonds_missing_per_nm2": 21.6, "shortest_distances_A": {"bicrystal": {"Ir–Ir": 2.5}, "bulk": {"Ir–Ir": 2.72}}}, "structure_at_2.71_guests_per_nm2": {"guest's_place_among_the_atoms_between_counted_from_0": 30, "repeat_in_the_plane_A": [[6.0794, 0.0, 0.0], [0.0, 6.0794, 0.0]], "lower_crystal": {"fills_the_heights_below_A": 2.057, "vectors_A": [[-1.2159, 2.4318, 0.0], [-2.4318, -1.2159, 0.0], [1.8238, -0.6079, 1.9225]], "atoms_A": [["Ir", 5.476, 4.258, 6.864]]}, "atoms_between_A": [["Ir", 1.828, 5.475, 3.019], ["Ir", 5.476, 4.257, 3.016], ["Ir", 3.044, 3.042, 3.016], ["Ir", 0.611, 1.827, 3.016], ["Ir", 4.26, 0.609, 3.019], ["Ir", 3.652, 4.867, 4.934], ["Ir", 1.219, 3.652, 4.936], ["Ir", 4.868, 2.432, 4.936], ["Ir", 2.435, 1.218, 4.934], ["Ir", 0.004, 0.002, 4.937], ["Ir", 1.822, 5.467, 6.861], ["Ir", 4.265, 0.618, 6.861], ["Ir", 3.043, 3.042, 6.854], ["Ir", 0.619, 1.828, 6.867], ["Ir", 5.468, 4.257, 6.867], ["Ir", 1.224, 3.643, 8.78], ["Ir", 4.863, 2.441, 8.78], ["Ir", 3.653, 4.888, 8.784], ["Ir", 2.433, 1.196, 8.785], ["Ir", 0.003, 0.002, 8.796], ["Ir", 3.043, 3.042, 10.66], ["Ir", 5.482, 4.268, 10.722], ["Ir", 0.604, 1.816, 10.722], ["Ir", 4.281, 0.605, 10.723], ["Ir", 1.805, 5.479, 10.723], ["Ir", 2.435, 1.382, 12.576], ["Ir", 3.65, 4.702, 12.576], ["Ir", 4.875, 2.436, 12.578], ["Ir", 1.21, 3.648, 12.578], ["Ir", 0.003, 0.002, 12.848], ["N", 3.043, 0.002, 13.775], ["Ir", 3.043, 3.042, 14.705], ["Ir", 0.609, 4.249, 14.974], ["Ir", 1.663, 0.61, 14.976], ["Ir", 5.477, 1.835, 14.973], ["Ir", 4.422, 5.475, 14.976], ["Ir", 4.856, 3.643, 16.829], ["Ir", 1.229, 2.442, 16.829], ["Ir", 3.646, 1.24, 16.828], ["Ir", 2.44, 4.844, 16.828], ["Ir", 0.003, 0.003, 16.892], ["Ir", 3.043, 3.042, 18.755], ["Ir", 4.237, 5.472, 18.767], ["Ir", 0.604, 4.262, 18.771], ["Ir", 5.481, 1.822, 18.771], ["Ir", 1.849, 0.612, 18.767], ["Ir", 4.868, 3.657, 20.684], ["Ir", 1.218, 2.427, 20.684], ["Ir", 2.428, 4.86, 20.69], ["Ir", 3.658, 1.223, 20.69], ["Ir", 0.003, 0.002, 20.697], ["Ir", 4.258, 5.473, 22.617], ["Ir", 3.043, 3.042, 22.614], ["Ir", 1.828, 0.61, 22.617], ["Ir", 0.613, 4.257, 22.615], ["Ir", 5.473, 1.826, 22.615], ["Ir", 0.004, 0.002, 24.535], ["Ir", 4.868, 3.648, 24.535], ["Ir", 3.649, 1.218, 24.532], ["Ir", 2.437, 4.865, 24.532], ["Ir", 1.219, 2.435, 24.535]], "upper_crystal": {"fills_the_heights_above_A": 25.494, "vectors_A": [[-2.4318, 1.2159, 0.0], [-1.2159, -2.4318, 0.0], [1.8238, 0.6079, 1.9225]], "atoms_A": [["Ir", 2.436, -1.214, 20.687]]}}, "run_times": ["r²SCAN relaxation between two leads, in our DFT code (100 atoms): 26 s on one H200.", "r²SCAN relaxation of a bicrystal and its third vector, in our DFT code (141 atoms): 18 s on one H100.", "r²SCAN relaxation of a bicrystal and its third vector, in our DFT code (140 atoms): 241 s on 32 vCPUs (Intel Xeon).", "r²SCAN relaxation between two leads, in our DFT code, 2 runs (101 to 201 atoms): 23 to 44 s each on one H100.", "r²SCAN transmission in our DFT code, 3 runs (140 to 281 atoms): 174 to 518 s each on one H100.", "PBEsol transmission in our DFT code, 3 runs (140 to 281 atoms): 171 to 392 s each on one H100.", "LAK transmission in our DFT code, 3 runs (140 to 281 atoms): 201 to 615 s each on one H100.", "transmission in our DFT code, with no result as it ran out of memory: 336 s on one H100.", "PBEsol+SOC transmission in our DFT code, in which at least one calculation stopped for want of memory: 2 s on 32 vCPUs (AMD EPYC 9755).", "PBEsol+SOC transmission in our DFT code, 3 runs (140 to 281 atoms): 815 to 8,959 s each on one H100.", "r²SCAN relaxation of a bicrystal and its third vector, in our DFT code, 2 runs (70 to 71 atoms): 140 to 152 s each on 16 vCPUs (AMD EPYC, Intel Xeon 6975P-C)."]}